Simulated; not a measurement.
{"formula": "Cu2MgO3", "space_group": "Pmmn", "property": "core-level binding energy in X-ray photoemission", "of": {"line": "Mg 2p3/2"}, "method": {"name": "HSE06 without the valence electrons' spin–orbit coupling, with a core electron taken out of one atom in a supercell of 72 atoms, and the valence electrons relaxed (ΔSCF)", "program": "dft", "known_error": "In our tests without moments, this calculation in HSE06 missed 25 measured lines of B to Ti by 0.45 eV on average, mostly on the low side."}, "notes": ["The spins were started in the crystal's antiferromagnetic order.", "Counted from the valence band's top, an energy tells as much of that top as of the atom's charge, and a spectrum that is counted from the Fermi level would lie higher.", "The energies are the calculation's own, with no measured line to set their scale. In the supercell, the DFT code's search for a lower state of the electrons was off. Satellites, vibrations and surfaces are left out.", "The remaining notes are on the crystal's structure and ground state.", "r²SCAN can choose the wrong magnetic order, or give one to a crystal that really has none."], "caution": "The crystal's structure or ground state is in some doubt; see the notes after the results.", "values": {"binding_energy_from_the_valence_band_top_eV": 47.18, "counted_from": "the valence band's top"}, "structure": {"origin_choice": 2, "cell": {"a": 4.001, "b": 9.383, "c": 3.184}, "sites": [["Cu", "4e", 0.25, 0.5868, 0.1646], ["Mg", "2a", 0.25, 0.25, 0.3815], ["O", "2b", 0.25, 0.75, 0.5233], ["O", "4e", 0.25, 0.097, 0.8897]], "relaxed_in": "r²SCAN", "starting_structure": "a measured one from the Crystallography Open Database"}, "ground_state": {"method": "r²SCAN", "program": "dft", "energy_above_hull_meV_per_atom": 35, "magnetic_order": "antiferromagnetic"}, "notes_on_the_results": {"notes": ["The same calculation in plain r²SCAN gives 49.72 eV. Part of that difference is the core's own, and alike in all of the element's crystals.", "The hole leaves the supercell charged. The DFT code adds 0.32 eV for its periodic images, with the electrons' permittivity of 4.7 to 11.3 that it gives in PBEsol+U.", "The remaining notes are on the crystal's structure and ground state.", "Without a U, the gap in r²SCAN of a compound with moments on an open d shell can be several times too narrow."]}, "run_times": {"this_property": ["HSE06 single point (24 atoms, 36 k-points, spin-polarised): 50 s on 16 vCPUs (AMD EPYC).", "PBEsol+U DFPT permittivity and Born charges with their ground state (24 atoms, 80 k-points, 640-point k-mesh for the field's response in a reduced basis, spin-polarised): 7.9 min on 32 vCPUs (AMD EPYC).", "pydefect, image-charge correction: 1 s on 4 vCPUs (AMD EPYC).", "HSE06 ΔSCF core-level binding energy from a ground state and a core-hole run (72 atoms, 12 k-points, spin-polarised): 83 min on 32 vCPUs (AMD EPYC).", "r²SCAN single point (24 atoms, 36 k-points, spin-polarised): 22 s on 4 vCPUs (AMD EPYC).", "r²SCAN ΔSCF core-level binding energy from a ground state and a core-hole run (72 atoms, 12 k-points, spin-polarised): 3.6 min on 16 vCPUs (AMD EPYC).", "Together these used 50 vCPU-hours."]}}